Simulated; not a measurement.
{"series": "Hf0.5Zr0.5O2 with 6 X on cation sites and 3 anion vacancies, in a cell of 32 formula units, stress-free", "what_changes": "the element X", "about": "These values are gathered from the members' own records, and the series may have further members that aren't given here. A pair of members is compared in the methods that have both. The methods disagree on it if two put it in opposite orders, each by more than any stated margin, and it's otherwise too close to tell if one is within that margin. Signs are counted likewise. A percentage is null where the mean size is within the margin. Agreement between methods doesn't show that they're right.", "quantities": [{"quantity": "the monoclinic (P2₁/c) phase's energy over the polar phase's, in meV per formula unit"}, {"quantity": "the tetragonal (P4₂/nmc) phase's energy over the polar phase's, in meV per formula unit"}, {"quantity": "the polar phase's gap, in eV", "methods_and_checks": ["DFT, from structures that the learned potential PET-MAD proposed. Each semilocal functional has its own relaxations, and any other method is a single point on those of r²SCAN+rVV10. The gap counts a defect's level. The nearest checks against measurements follow. The HSE06 gap, against a film of Hf0.5Zr0.5O2: 6% too high on 1 value (mark 10%). This met our marks."], "agreement": {"margin": 0.03, "all methods": {"on_each_pair's_order": {"agree": 172, "disagree": 8, "too_close_to_tell": 51}}, "r²SCAN against r²SCAN+rVV10": {"on_each_pair's_order": {"agree": 194, "disagree": 0, "too_close_to_tell": 37}, "mean_difference": 0.04, "mean_absolute_difference_as_percent_of_the_mean_size": 1.1}, "HSE06 against r²SCAN+rVV10": {"on_each_pair's_order": {"agree": 187, "disagree": 3, "too_close_to_tell": 41}, "mean_difference": 1.14, "mean_absolute_difference_as_percent_of_the_mean_size": 30.1}, "PBEsol against r²SCAN+rVV10": {"on_each_pair's_order": {"agree": 151, "disagree": 2, "too_close_to_tell": 37}, "mean_difference": -0.521, "mean_absolute_difference_as_percent_of_the_mean_size": 13.9}, "LDA against r²SCAN+rVV10": {"on_each_pair's_order": {"agree": 96, "disagree": 1, "too_close_to_tell": 8}, "mean_difference": -0.579, "mean_absolute_difference_as_percent_of_the_mean_size": 16.1}}}, {"quantity": "the barrier to uniform reversal across the cation planes, in meV per formula unit"}, {"quantity": "the barrier on the lowest free path found, in meV per formula unit"}, {"quantity": "the polarisation that reverses by the tetragonal structure, in μC/cm²", "methods_and_checks": ["DFT, from structures that the learned potential PET-MAD proposed. Each semilocal functional has its own relaxations, and any other method is a single point on those of r²SCAN+rVV10. The nearest checks against measurements follow, for r²SCAN+rVV10. The polarisation by the tetragonal route, against spontaneous ones inferred from Y-doped HfO2 films: 12% off on 3 values (mark 20%). This met our marks. That polarisation, against √3 times the remanent one of (111) HfO2 films with Ce, Y or Zr: 2.1 times as large on 5 values (mark 20%); the changes are 46% off; 2 of 2 go the right way. This missed our marks. A remanent value counts only the part of a film that is polar and switches."], "agreement": {"margin": 0.3, "all methods": {"on_each_pair's_order": {"agree": 1, "disagree": 0}}, "r²SCAN against r²SCAN+rVV10": {"on_each_pair's_order": {"agree": 1, "disagree": 0}, "mean_difference": -2.95, "mean_absolute_difference_as_percent_of_the_mean_size": 7.2}, "PBEsol against r²SCAN+rVV10": {"on_each_pair's_order": {"agree": 1, "disagree": 0}, "mean_difference": 0.95, "mean_absolute_difference_as_percent_of_the_mean_size": 2.3}}}, {"quantity": "the polarisation that reverses across the cation planes, in μC/cm²", "methods_and_checks": ["DFT, from structures that the learned potential PET-MAD proposed. Each semilocal functional has its own relaxations, and any other method is a single point on those of r²SCAN+rVV10. The nearest checks against measurements follow, for r²SCAN+rVV10. The polarisation by the tetragonal route, against spontaneous ones inferred from Y-doped HfO2 films: 12% off on 3 values (mark 20%). This met our marks. That polarisation, against √3 times the remanent one of (111) HfO2 films with Ce, Y or Zr: 2.1 times as large on 5 values (mark 20%); the changes are 46% off; 2 of 2 go the right way. This missed our marks. A remanent value counts only the part of a film that is polar and switches."]}]}